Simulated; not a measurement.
{"formula": "CaBi3O(PO4)3", "space_group": "P2_1/m", "property": "relaxed structure and formation energy", "method": {"name": "r²SCAN", "program": "dft", "known_error": "On oxides and halides in our tests, it missed measured formation enthalpies by 0.07 eV per atom and volumes by 1% on average. Its competing phases and elements may have used any of our builds. Put on one zero, their energies agreed within 0.13 meV per atom in nine of ten, but about one magnetic run in fifty ended in another state."}, "notes": ["A learned potential took the relaxation's first steps, and DFT finished it. No distortion of lower symmetry was looked for, except any that an order of spins or orbitals brings, so the crystal may be unstable against one.", "The values with spin–orbit coupling rest on a further run, with no atom moved. All the others leave it out. In our tests on four compounds of Pb, formation energies lay 0.12 eV per atom below measured enthalpies on average without the coupling, and 0.03 below with it.", "The hull is built from a list of measured and predicted phases of these elements, in the same method. Most of those were relaxed by a learned potential and then loosely by DFT, which in a few left the potential's cell as it was.", "Without spin–orbit coupling, which lowers free atoms of Tl, Pb, Bi and Po, the cohesive energy is too high.", "A label such as Bi1 counts that element's sites, in the structure's order.", "The formation energy is relative to fcc Ca, rhombohedral Bi, black P (measured enthalpies usually start from red P or else from white P, which lies higher) and O₂ molecules.", "With spin–orbit coupling a gap in r²SCAN is usually too narrow, so it needn't be nearer the real one than the gap without."], "caution": "Some of these results are doubtful; see the notes after them.", "structure": {"cell": {"a": 7.224, "b": 7.052, "c": 11.51, "beta": 97.96}, "sites": [["Ca", "2e", 0.3588, 0.25, 0.8182], ["Bi", "2a", 0, 0, 0], ["Bi", "2e", 0.2754, 0.25, 0.2556], ["Bi", "2e", 0.7582, 0.25, 0.4382], ["P", "2e", 0.266, 0.25, 0.5388], ["P", "2e", 0.6563, 0.25, 0.1137], ["P", "2e", 0.777, 0.25, 0.753], ["O", "2e", 0.0882, 0.25, 0.4465], ["O", "2e", 0.1678, 0.25, 0.0771], ["O", "2e", 0.4367, 0.25, 0.4693], ["O", "2e", 0.5242, 0.25, 0.0015], ["O", "2e", 0.5628, 0.25, 0.2295], ["O", "2e", 0.8415, 0.25, 0.6316], ["O", "2e", 0.9555, 0.25, 0.8482], ["O", "4f", 0.221, 0.5682, 0.8731], ["O", "4f", 0.2724, 0.0751, 0.6193], ["O", "4f", 0.3414, 0.5751, 0.2272]], "relaxed_in": "r²SCAN", "before_relaxation": {"source": "a calculated one from the Alexandria database", "space_group": "P2_1/m", "cell": {"a": 7.384, "b": 7.114, "c": 11.58, "beta": 97.79}, "sites": [["Ca", "2e", 0.3656, 0.25, 0.8201], ["Bi", "2a", 0, 0, 0], ["Bi", "2e", 0.2832, 0.25, 0.2579], ["Bi", "2e", 0.7591, 0.25, 0.438], ["P", "2e", 0.2636, 0.25, 0.5352], ["P", "2e", 0.6566, 0.25, 0.113], ["P", "2e", 0.7724, 0.25, 0.7524], ["O", "2e", 0.0907, 0.25, 0.44], ["O", "2e", 0.1611, 0.25, 0.0801], ["O", "2e", 0.4353, 0.25, 0.468], ["O", "2e", 0.5173, 0.25, 0.005], ["O", "2e", 0.5725, 0.25, 0.2327], ["O", "2e", 0.8417, 0.25, 0.6324], ["O", "2e", 0.9453, 0.25, 0.8499], ["O", "4f", 0.2241, 0.5671, 0.8771], ["O", "4f", 0.267, 0.0751, 0.6159], ["O", "4f", 0.3469, 0.576, 0.2296]]}}, "values": {"formation_energy_eV_per_atom": -2.169, "energy_above_hull_meV_per_atom": 95, "cohesive_energy_eV_per_atom": 4.97, "band_gap_eV": 2.47, "gap_is_direct": false, "least_direct_gap_eV": 2.54, "density_g_per_cm3": 5.54, "volume_Å3_per_atom": 14.52, "magnetic_order": "none", "formation_energy_with_spin_orbit_eV_per_atom": -2.09, "band_gap_with_spin_orbit_eV": 2.13, "least_direct_gap_with_spin_orbit_eV": 2.17, "dimensions_of_bonding": 3, "is_polar": false, "nearest_neighbours_Å": {"P–O": 1.5, "Bi–O": 2.09, "Ca–O": 2.28}, "neighbours": {"Ca": "8 O (1 at 2.28, 6 at 2.57 to 2.61 and 1 at 2.98 Å) [1 more O at 3.45 Å]", "Bi1 and Bi2": "6 O at 2.09 to 2.73 Å", "Bi3": "6 O at 2.22 to 2.61 Å", "P1, P2 and P3": "4 O at 1.50 to 1.58 Å", "O1 and O5": "1 P at 1.55 to 1.58 Å and 2 Bi (1 at 2.14 to 2.37 and 1 at 2.61 to 2.73 Å)", "O2": "3 Bi (1 at 2.09 and 2 at 2.25 Å)", "O3": "1 P at 1.56 Å and 2 Bi at 2.40 and 2.57 Å", "O4": "1 P at 1.50 Å and 1 Ca at 2.28 Å", "O6": "1 P at 1.53 Å and 1 Bi at 2.22 Å (P–O–Bi 147°)", "O7": "1 P at 1.57 Å, 2 Bi at 2.47 Å and 1 Ca at 2.98 Å", "O8, O9 and O10": "1 P at 1.54 to 1.55 Å, 1 Bi at 2.36 to 2.39 Å and 1 Ca at 2.57 to 2.61 Å"}, "shortest_distances_of_other_pairs_Å": {"Ca–P": 3.19, "Bi–Bi": 3.53, "Ca–Bi": 3.96}, "lowest_mixture_of_other_formulas": [{"formula": "BiPO4", "space_group": "P2_1/c", "share_of_atoms": 0.45, "formation_energy_eV_per_atom": -2.089, "structure_is_from": "the Materials Project"}, {"formula": "CaBi6O4(PO4)4", "space_group": "P-1", "share_of_atoms": 0.388, "formation_energy_eV_per_atom": -2.101, "structure_is_from": "the Materials Project"}, {"formula": "Ca3(PO4)2", "space_group": "R3", "share_of_atoms": 0.163, "formation_energy_eV_per_atom": -3.138, "structure_is_from": "the Materials Project"}], "energy_above_that_mixture_meV_per_atom": 95}, "notes_on_the_results": {"notes": ["Through its 8 O, Ca shares edges with 2 Bi and 2 P, and corners with 4 Bi and 4 P. Through its 6 O, Bi1 shares edges with 2 Ca and 2 Bi, and corners with 2 Bi (Bi–O–Bi 120°) and 4 P. Through its 6 O, Bi2 shares edges with 1 Bi and 1 P, and corners with 2 Ca, 3 Bi (Bi–O–Bi 120 to 125°) and 3 P. Through its 6 O, Bi3 shares an edge with 1 Bi, and corners with 2 Ca, 1 Bi (Bi–O–Bi 125°) and 6 P. Through its 4 O, P1 shares edges with 1 Ca and 1 Bi, and corners with 4 Bi. Through its 4 O, P2 shares corners with 3 Ca and 4 Bi. Through its 4 O, P3 shares an edge with 1 Ca, and corners with 1 Ca and 5 Bi.", "No moments survive from a start with parallel spins.", "The band gap is indirect, from the zone-boundary point k = (0.5, 0, −0.5) to the zone-boundary point k = (0, 0, 0.5). The least direct gap lies at the zone-boundary point k = (0, 0, 0.5). Here k is in the reciprocal axes of the conventional cell.", "Its band edges weren't searched for again with spin–orbit coupling, so its gap with that may be too wide.", "Without spin–orbit coupling, a wide gap in r²SCAN of an oxide of Bi is typically within about 10% of the measured edge of absorption."]}, "run_times": {"relaxation_and_ground_state": ["The learned potential PET-MAD, first guess at the structure, which DFT may not use (40 atoms): 30 s on 4 vCPUs (AMD EPYC).", "r²SCAN single point, 2 runs (40 atoms): 11 s (18 k-points, spin-polarised) and 25 s (80 k-points) on 16 vCPUs (AMD EPYC).", "r²SCAN single point (40 atoms, 12 k-points): 16 s on 4 vCPUs (AMD EPYC).", "r²SCAN relaxation (40 atoms, 18 k-points, 8 steps): 17 s on 16 vCPUs (AMD EPYC).", "r²SCAN single point with band energies, 3 runs (40 atoms, 18 k-points): from 13 s (bands at 11 k-points) to 29 s (bands at 69 k-points) on 16 vCPUs (AMD EPYC), summing to 62 s.", "r²SCAN+SOC single point with band energies (40 atoms, 12 k-points, bands at 11 k-points): 34 s on 16 vCPUs (AMD EPYC).", "Together these used 43 vCPU-minutes."]}}